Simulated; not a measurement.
{"formula": "HfVNi2Cu2Al2", "space_group": "P-4m2", "property": "plasma frequency and Fermi velocity", "method": {"name": "r²SCAN", "program": "The DFT code and BoltzTraP2 26.3.1", "known_error": "In our tests on 28 metals, its plasma frequencies missed the measured ones by 13% in the median and were mostly too high, most of all in the magnets Fe and FeSn, at 1.7 and 2.6 times the measured."}, "notes": ["BoltzTraP2 interpolated the bands from 432 irreducible k-points. The sums over the Fermi surface are at 300 K, without spin–orbit coupling, averaged over magnetic domains. The plasma frequency is Drude's, unscreened. All electrons are taken to have one mean free path λ, which isn't calculated. Correlations that make electrons heavier are left out.", "These are the figures of the magnetic order that is given, and can change much with that order."], "caution": "The crystal's structure or ground state is in some doubt; see the notes after the results.", "values": {"plasma_frequency_eV": 2.78, "rms_fermi_velocity_1e5_m_per_s": 3.71, "resistivity_times_mean_free_path_1e-16_ohm_m2": 24.7, "lowest_plasma_frequency_eV": 2.54, "highest_plasma_frequency_eV": 2.9, "resistivity_times_mean_free_path_along_best_axis_1e-16_ohm_m2": 23.1, "resistivity_times_mean_free_path_along_worst_axis_1e-16_ohm_m2": 28.6}, "structure": {"cell": {"a": 4.195, "c": 6.009}, "sites": [["Hf", "1a", 0, 0, 0], ["V", "1c", 0.5, 0.5, 0.5], ["Ni", "2g", 0, 0.5, 0.2705], ["Cu", "2g", 0, 0.5, 0.7301], ["Al", "1b", 0.5, 0.5, 0], ["Al", "1d", 0, 0, 0.5]], "relaxed_in": "r²SCAN", "starting_structure": "a calculated one from the Open Quantum Materials Database"}, "ground_state": {"method": "r²SCAN", "program": "dft", "energy_above_hull_meV_per_atom": 67, "magnetic_order": "antiferromagnetic", "kind_of_order_is_decided_in_this_method": false}, "notes_on_the_results": {"notes": ["The plasma frequency is 2.90 eV in the ab plane and 2.54 along c, with a root mean square of 2.78. On their own k-mesh, these sums have 0.29 states per eV and atom at the Fermi level.", "The resistivity times λ is 23.1 × 10⁻¹⁶ Ω m² in the ab plane and 28.6 along c, with a harmonic mean of 24.7.", "The remaining notes are on the crystal's structure and ground state.", "The magnetic order is undecided, since the lowest states are too close to rank with confidence. Only some starts reach its moments, and DFT often gives such a metal moments that the real one lacks, so this one's may not be real."]}, "run_times": {"this_property": ["r²SCAN single point with band energies, 6 runs (16 atoms, 432 k-points, spin-polarised): from 73 s (bands at 72 k-points) to 2.7 min (bands at 320 k-points) on 16 vCPUs (AMD EPYC), summing to 11 min.", "BoltzTraP2, band interpolation and Boltzmann transport, 3 runs (16 atoms, 14 bands): from 5 s (72 irreducible k-points) to 6 s (432 irreducible k-points) on 4 vCPUs (AMD EPYC), summing to 16 s.", "Together these used 2.9 vCPU-hours."]}}